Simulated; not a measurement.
{"formula": "SrAgSn2", "space_group": "Cmcm", "property": "electric field gradients and quadrupole couplings", "method": {"name": "r²SCAN", "program": "dft", "known_error": "In our tests on 74 crystals, 83 quadrupole couplings of various elements lay typically 10% from the measured ones, and within 25% four times in five, though small ones can be far off."}, "notes": ["The gradients are for atoms at rest. Vzz is the tensor's principal value of largest size. A coupling is the size of eQVzz/h, for the isotope's tabulated quadrupole moment Q (Stone, IAEA, INDC(NDS)-0833, 2021). A site's number counts its element's sites in the structure's order.", "Spin–orbit coupling is left out, which can move the gradients at and beside Sn. In our tests it moved some heavy elements' by next to nothing, and Bi's in Bi₂Se₃ by over half."], "caution": "Some of these results are doubtful; see the notes after them.", "values": {"sites": {"Sr": {"Vzz_1e21_V_per_m2": -1.98, "asymmetry": 0.59, "Vzz_axis": "along c", "isotope": "87Sr", "quadrupole_coupling_size_MHz": 14.6, "highest_NQR_line_MHz": 2.37}, "Ag": {"Vzz_1e21_V_per_m2": -3.46, "asymmetry": 0.08}, "Sn1": {"Vzz_1e21_V_per_m2": 9.07, "asymmetry": 0.22}, "Sn2": {"Vzz_1e21_V_per_m2": -16.7, "asymmetry": 0.24}}}, "structure": {"cell": {"a": 4.721, "b": 20.673, "c": 4.575}, "sites": [["Sr", "4c", 0, 0.1048, 0.25], ["Ag", "4c", 0, 0.3303, 0.25], ["Sn", "4c", 0, 0.4605, 0.25], ["Sn", "4c", 0, 0.7515, 0.25]], "relaxed_in": "r²SCAN", "starting_structure": "a guess, made by putting other elements into another crystal's structure, and relaxing or resizing it with learned potentials"}, "ground_state": {"method": "r²SCAN", "program": "dft", "energy_above_hull_meV_per_atom": 5, "magnetic_order": "none"}, "notes_on_the_results": {"notes": ["At Ag, Sn1 and Sn2, a coarser mesh of k-points may change the gradient by up to a quarter, or by 0.04 × 10²¹ V/m² where it is small."]}, "run_times": {"this_property": ["r²SCAN single point with electric field gradients, 2 runs (8 atoms): 15 s (810 k-points) and 23 s (1,872 k-points) on 16 vCPUs (AMD EPYC)."]}}